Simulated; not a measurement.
{"formula": "MnRh4Ga5", "space_group": "P4/mmm", "property": "optical response and colour of a metal", "method": {"name": "r²SCAN", "program": "dft", "known_error": "In our tests on 21 metals, its reflectance near 633 nm missed the measured one by 4 percentage points in the median, but by 19 to 28 in copper, TiN and AuAl₂, and in an earlier test by 38 in VN."}, "notes": ["The spectrum is that of independent particles, without local fields or spin–orbit coupling. The free electrons' damping isn't calculated, but taken as 0.1 eV. The transitions between bands are smeared by 0.1 eV, and their lifetimes, which would smooth peaks and dips, are left out.", "A reflectance is a flat surface's at normal incidence, and the colour is that of its mirror reflection in daylight. They and ε are means over polarisations. The film is free-standing and has that mean ε, and the sunlight is AM1.5G. The sphere is far smaller than the wavelength, and a value for a range is a mean over photon energy.", "These are the figures of the magnetic order that is given, and can change much with that order. The plasma energy and colour can be far off if the moments are false.", "The lowest plasmon is taken as the first energy at which ε₁ rises through zero with an ε₂ under 2, or under 5 if that zero is sharp. The strongest peak of energy loss can lie far higher. Over 8 eV ε₁ often grazes zero, so the plasmon can be many eV wide, and another zero could have counted. Its energy hasn't been tested against measurement.", "The remaining notes are on the crystal's structure and ground state.", "r²SCAN can give a metal moments that are too large, or that the real one lacks, and can choose the wrong order."], "caution": "The crystal's structure or ground state is in some doubt; see the notes after the results.", "structure": {"cell": {"a": 2.966, "c": 15.515}, "sites": [["Mn", "1a", 0, 0, 0], ["Rh", "2g", 0, 0, 0.2062], ["Rh", "2g", 0, 0, 0.4025], ["Ga", "1d", 0.5, 0.5, 0.5], ["Ga", "2h", 0.5, 0.5, 0.1048], ["Ga", "2h", 0.5, 0.5, 0.3025]], "relaxed_in": "r²SCAN", "starting_structure": "a calculated one from the Alexandria database"}, "values": {"unscreened_plasma_energy_of_free_electrons_eV": 3.95, "least_unscreened_plasma_energy_over_polarisations_eV": 3.82, "polarisation_of_plasmon_and_onset": "none, as they are those of the mean ε", "lowest_plasmon_eV": 19.19, "interband_onset_eV": null, "reflectance_percent": {"450 nm": 47, "550 nm": 46, "633 nm": 48, "650 nm": 49}, "permittivity_at_633_nm": {"ε1": 1.0, "ε2": 15}, "interband_ε2": {"0.5 eV": 47, "0.75 eV": 44, "1 eV": 35, "1.25 eV": 26, "1.5 eV": 21, "2 eV": 15, "3 eV": 13, "5 eV": 5.9}, "colour_CIELAB": {"L*": 74, "a*": 1, "b*": 0, "C*": 1}, "sunlight_absorbed_by_an_opaque_piece_percent": 45, "daylight_through_a_10_nm_film_percent": 29, "width_of_hyperbolic_range_eV": 0.0, "absorption_of_a_small_sphere_in_water_um2_per_um3": {"400 to 700 nm": 16, "700 to 1350 nm": 5.9}, "mean_interband_ε2_from_800_to_2500_nm": 34}, "ground_state": {"method": "r²SCAN", "program": "dft", "energy_above_hull_meV_per_atom": 38, "magnetic_order": "ferromagnetic", "kind_of_order_is_decided_in_this_method": false}, "notes_on_the_results": {"notes": ["The free electrons' plasma energy is 3.95 eV (4.0 across c and 3.8 along c). The mean ε₁ first rises through zero at 1.87 eV, but with an ε₂ of 16 that is too damped to count as a plasmon. The lowest zero that is sharp, or has little loss, is the plasmon at 19.19 eV.", "Up to 8 eV, the mean ε₂ of the transitions between bands has a local peak of 10 at 6.8 eV. It is already over 1 at 0.3 eV, the lowest energy that is looked at, so no onset is given. A clear window, in which it stays under 1 just above the plasmon, is looked for only where the plasmon lies under 5 eV.", "At 633 nm, by axis, ε is 2.4 + 16i across c and −1.7 + 14i along c. Depending on the polarisation, it reflects 47% across c and 50% along c, a contrast of 3 points.", "Between 0.5 and 5 eV, a small sphere of it in water absorbs with its most prominent peak at 4.36 eV, where its cross-section for each volume is 51 μm² per μm³ and ε is −0.50 + 7.4i for the polarisation that absorbs most. The sphere's plasmon needs ε₁ near −3.5 and a small ε₂.", "From 2.69 eV to 3.40 eV, ε₁ is negative for one polarisation and positive for another, and that is the widest of several such stretches. But to count as hyperbolic it has to be larger in size than ε₂ in both, and no such range is 0.05 eV wide. Within that stretch it comes nearest at 2.88 eV, where ε is 1.7 + 13i across c and −1.7 + 14i along c.", "The remaining notes are on the crystal's structure and ground state.", "The magnetic order is undecided, since the lowest states are too close to rank with confidence."]}, "run_times": {"this_property": ["r²SCAN single point with independent-particle optics (10 atoms, 676 k-points, 338-point k-mesh for the optics, 145 bands, k·p interpolation between the k-points, spin-polarised): 71 s on 16 vCPUs (AMD EPYC)."]}}